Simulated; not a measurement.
{"formula": "Ge2O3", "space_group": "R-3", "property": "Seebeck coefficient against doping and temperature", "of": {"carriers": "holes"}, "method": {"name": "Boltzmann equation at a constant relaxation time, on HSE06's bands with spin–orbit coupling, as our own script fitted them to its levels and r²SCAN's", "program": "The DFT code and BoltzTraP2 26.3.1", "known_error": "In our only tests with gaps over 1 eV in r²SCAN, on three oxides and TiCoSb, whose gaps reach 2.2 eV, it fell short of all 14 measured coefficients, typically by a third."}, "notes": ["BoltzTraP2 interpolated the bands from 310 k-points that symmetry leaves distinct, and misses further points near the edges by about 1 meV.", "Each mass is that of one parabolic band with as many holes and the same conductivity or Seebeck coefficient.", "The values without an axis are for grains of all orientations side by side.", "While one sign of carrier conducts, the coefficient depends on how the relaxation time changes with energy, and not on its length. The second set of values has scattering in proportion to the density of states, which in doped crystals missed measurements by more, nearly always falling short, and sometimes had the wrong sign.", "Doping only moves the Fermi level in the static crystal's bands, which is crude at 10²¹ per cm³. Phonon drag and polarons are left out, and whether the crystal can be so doped or so heated isn't calculated.", "The remaining notes are on the crystal's structure and ground state.", "The gap in r²SCAN+rVV10 is typically 20 to 30% too narrow, by our tests."], "caution": "Some of these results are doubtful; see the notes after them.", "structure": {"cell": {"a": 4.837, "c": 19.571}, "sites": [["Ge", "6c", 0, 0, 0.1042], ["Ge", "6c", 0, 0, 0.3331], ["O", "18f", 0.0007, 0.3507, 0.053]], "relaxed_in": "r²SCAN+rVV10", "starting_structure": "a calculated one from the Open Quantum Materials Database"}, "values": {"net_doping_per_cm3": [1e+18, 1e+19, 1e+20, 1e+21], "seebeck_coefficient_microvolt_per_K": {"300 K": [441, 248, 90, 28], "600 K": [534, 338, 157, 65], "900 K": [595, 398, 212, 101]}, "seebeck_coefficient_with_scattering_by_density_of_states_microvolt_per_K": {"300 K": [390, 200, 56, -4], "600 K": [479, 283, 108, -3], "900 K": [530, 333, 147, 9]}, "seebeck_coefficient_by_axis_microvolt_per_K": {"a": {"300 K": [442, 248, 90, 27], "600 K": [535, 338, 158, 62], "900 K": [595, 398, 212, 98]}, "c": {"300 K": [440, 247, 89, 30], "600 K": [533, 337, 157, 68], "900 K": [595, 398, 212, 104]}}, "conductivity_over_relaxation_time_1e18_per_ohm_m_s": {"300 K": [0.042, 0.41, 3.9, 28], "600 K": [0.039, 0.39, 3.7, 28], "900 K": [0.036, 0.36, 3.5, 27]}, "conductivity_over_relaxation_time_by_axis_1e18_per_ohm_m_s": {"a": {"300 K": [0.035, 0.35, 3.3, 24], "600 K": [0.033, 0.33, 3.1, 23], "900 K": [0.031, 0.3, 2.9, 23]}, "c": {"300 K": [0.056, 0.55, 5.2, 37], "600 K": [0.052, 0.52, 4.9, 37], "900 K": [0.048, 0.48, 4.6, 37]}}, "fermi_level_below_the_valence_band_top_eV": {"300 K": [-0.07, 0.0, 0.11, 0.43], "600 K": [-0.19, -0.07, 0.08, 0.41], "900 K": [-0.34, -0.16, 0.05, 0.38]}, "conductivity_mass_in_electron_masses": {"300 K": [0.68, 0.68, 0.72, 1.0], "600 K": [0.72, 0.72, 0.76, 1.0], "900 K": [0.77, 0.78, 0.81, 1.0]}, "seebeck_mass_in_electron_masses": {"300 K": [0.67, 0.67, 0.68, 0.94], "600 K": [0.69, 0.69, 0.7, 1.1], "900 K": [0.73, 0.74, 0.76, 1.2]}, "highest_power_factor_over_relaxation_time_1e10_W_per_m_K2_s": {"300 K": 3.4, "600 K": 12, "900 K": 28}, "doping_at_that_power_factor_per_cm3": {"300 K": 4e+19, "600 K": 1e+21, "900 K": 1e+21}, "seebeck_coefficient_at_that_power_factor_microvolt_per_K": {"300 K": 136, "600 K": 65, "900 K": 101}, "with_a_coefficient_of_at_least_100_microvolt_per_K": {"highest_power_factor_over_relaxation_time_1e10_W_per_m_K2_s": {"600 K": 9.4}, "doping_at_that_power_factor_per_cm3": {"600 K": 2e+20}, "seebeck_coefficient_at_that_power_factor_microvolt_per_K": {"600 K": 130}}, "gap_of_these_bands_eV": 3.89}, "ground_state": {"method": "r²SCAN+rVV10", "program": "dft", "energy_above_hull_meV_per_atom": 105, "magnetic_order": "none"}, "notes_on_the_results": {"notes": ["The bands are r²SCAN's, corrected by a fit to HSE06's own levels at 47 k-points. Near the edges the fit misses a point that is left out of it by about 2 meV, on average.", "The bands have a gap of 3.89 eV, against a gap of 3.27 eV in r²SCAN with spin–orbit coupling.", "Within 0.3 eV of their top, the valence bands have maxima at Γ (one valley).", "The highest power factor is sought among the dopings of 10¹⁷ to 10²¹ per cm³ that give the coefficient the carriers' own sign, and leave the Fermi level within 0.5 eV of the gap. At 600 and 900 K it is still rising at one of those limits. At 600 K its coefficient is under 100 μV/K in size, so the carriers' own conduction of heat would leave a poor thermoelectric."]}, "run_times": {"this_property": ["r²SCAN single point, 2 runs (10 atoms): 4 s (81 k-points) and 7 s (320 k-points) on 4 vCPUs (AMD EPYC).", "r²SCAN single point with band energies, 3 runs (10 atoms, 81 k-points): from 6 s (bands at 33 k-points) to 8 s (bands at 99 k-points) on 4 vCPUs (AMD EPYC), summing to 20 s.", "r²SCAN+SOC single point with band energies, 6 runs (10 atoms, 81 k-points): from 7 s (bands at 24 k-points) to 42 s (bands at 107 k-points) on 16 vCPUs (Intel Xeon), summing to 1.7 min.", "r²SCAN+SOC single point with band energies (10 atoms, 81 k-points, bands at 4 k-points): 11 s on 4 vCPUs (Intel Xeon).", "Gaussian-process model of a hybrid's correction to the bands, 3 runs: 1 to 2 s each on 4 vCPUs (AMD EPYC), summing to 4 s.", "HSE06+SOC single point with band energies, 2 runs (10 atoms, 32 k-points, light settings): 99 s (bands at 17 k-points) and 3.0 min (bands at 22 k-points) on 16 vCPUs (Intel Xeon).", "BoltzTraP2, band interpolation and Boltzmann transport (10 atoms, 4 bands, 310 irreducible k-points): 5 s on 4 vCPUs (AMD EPYC).", "BoltzTraP2, band interpolation and search for valleys (10 atoms, 4 bands, 310 irreducible k-points): 3 s on 4 vCPUs (AMD EPYC).", "Together these used 1.7 vCPU-hours."]}}